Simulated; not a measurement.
{"formula": "Ba5Ta4O15", "space_group": "P-3m1", "property": "Seebeck coefficient against doping and temperature", "of": {"carriers": "holes"}, "method": {"name": "Boltzmann equation at a constant relaxation time, on HSE06's bands with spin–orbit coupling, as our own script fitted them to its levels and r²SCAN's", "program": "The DFT code and BoltzTraP2 26.3.1", "known_error": "In our only tests with gaps over 1 eV in r²SCAN, on three oxides and TiCoSb, whose gaps reach 2.2 eV, it fell short of all 14 measured coefficients, typically by a third. Our checks add no k-points between the lines that a note describes, so a value can occasionally be off by several times what they show, above all where many bands cross near an edge, as in a supercell."}, "notes": ["Each mass is that of one parabolic band with as many holes and the same conductivity or Seebeck coefficient.", "The values without an axis are for grains of all orientations side by side.", "While one sign of carrier conducts, the coefficient depends on how the relaxation time changes with energy, and not on its length. The second set of values has scattering in proportion to the density of states, which in doped crystals missed measurements by more, nearly always falling short, and sometimes had the wrong sign.", "Doping only moves the Fermi level in the static crystal's bands, which is crude at 10²¹ per cm³. Phonon drag and polarons are left out, and whether the crystal can be so doped or so heated isn't calculated.", "The remaining notes are on the crystal's structure and ground state.", "In a wide-gap oxide of Ti, V, Nb, Ta, Mo or W, the gap in r²SCAN is typically 0 to 15% below the measured edge of absorption, by our tests.", "With spin–orbit coupling a gap in r²SCAN is usually too narrow, so it needn't be nearer the real one than the gap without."], "caution": "Some of these results are doubtful; see the notes after them.", "structure": {"cell": {"a": 5.8, "c": 11.85}, "sites": [["Ba", "1a", 0, 0, 0], ["Ba", "2d", "1/3", "2/3", 0.2114], ["Ba", "2d", "1/3", "2/3", 0.5681], ["Ta", "2c", 0, 0, 0.3137], ["Ta", "2d", "1/3", "2/3", 0.8962], ["O", "3e", 0.5, 0, 0], ["O", "6i", 0.1633, 0.8367, 0.3859], ["O", "6i", 0.1689, 0.8311, 0.8093]], "relaxed_in": "r²SCAN", "starting_structure": "a measured one from the Crystallography Open Database"}, "values": {"net_doping_per_cm3": [1e+18, 1e+19, 1e+20, 1e+21], "seebeck_coefficient_microvolt_per_K": {"300 K": [598, 401, 219, 100], "600 K": [733, 535, 340, 169], "900 K": [802, 603, 406, 219]}, "seebeck_coefficient_with_scattering_by_density_of_states_microvolt_per_K": {"300 K": [514, 317, 133, 19], "600 K": [633, 435, 241, 75], "900 K": [708, 509, 313, 130]}, "seebeck_coefficient_by_axis_microvolt_per_K": {"a": {"300 K": [597, 400, 216, 97], "600 K": [729, 531, 337, 167], "900 K": [799, 601, 404, 217]}, "c": {"300 K": [605, 410, 249, null], "600 K": [null, null, null, null], "900 K": [null, null, null, null]}}, "conductivity_over_relaxation_time_1e18_per_ohm_m_s": {"300 K": [0.011, 0.11, 1.0, 7.0], "600 K": [0.0068, 0.068, 0.66, 5.4], "900 K": [0.0048, 0.048, 0.47, 4.2]}, "conductivity_over_relaxation_time_by_axis_1e18_per_ohm_m_s": {"a": {"300 K": [0.015, 0.15, 1.4, 9.1], "600 K": [0.0091, 0.091, 0.88, 7.1], "900 K": [0.0063, 0.063, 0.62, 5.5]}, "c": {"300 K": [0.0029, 0.029, 0.25, null], "600 K": [null, null, null, null], "900 K": [null, null, null, null]}}, "fermi_level_below_the_valence_band_top_eV": {"300 K": [-0.11, -0.05, 0.01, 0.11], "600 K": [-0.31, -0.19, -0.07, 0.07], "900 K": [-0.54, -0.36, -0.18, 0.01]}, "conductivity_mass_in_electron_masses": {"300 K": [2.6, 2.6, 2.8, 4.0], "600 K": [4.1, 4.1, 4.3, 5.2], "900 K": [5.9, 5.9, 6.0, 6.7]}, "seebeck_mass_in_electron_masses": {"300 K": [2.2, 2.3, 2.4, 3.6], "600 K": [3.2, 3.2, 3.3, 3.7], "900 K": [3.6, 3.6, 3.6, 3.8]}, "highest_power_factor_over_relaxation_time_1e10_W_per_m_K2_s": {"300 K": 7.1, "600 K": 16, "900 K": 20}, "doping_at_that_power_factor_per_cm3": {"300 K": 1e+21, "600 K": 1e+21, "900 K": 1e+21}, "seebeck_coefficient_at_that_power_factor_microvolt_per_K": {"300 K": 100, "600 K": 169, "900 K": 219}, "gap_of_these_bands_eV": 4.46}, "ground_state": {"method": "r²SCAN", "program": "dft", "energy_above_hull_meV_per_atom": 0, "magnetic_order": "none"}, "notes_on_the_results": {"notes": ["The bands are r²SCAN's, corrected by a fit to HSE06's own levels at 36 k-points. Near the edges the fit misses a point that is left out of it by about 4 meV, on average.", "The bands have a gap of 4.46 eV, against a gap of 3.51 eV in r²SCAN with spin–orbit coupling.", "Within 0.3 eV of their top, the valence bands have maxima at A (one valley), at A (one valley, 0.08 eV lower), at A (one valley, 0.12 eV lower), at Γ (one valley, 0.19 eV lower) and further off at other points. Valleys with a barrier of under 15 meV between them count as one. Where two bands cross, the interpolation can make the crossing look like a valley.", "The sums count the calculated bands' states within 1.2 eV of the band edges, with BoltzTraP2's limit on the Fermi function's argument (fd._FD_XMAX) set to 60. For the second set, our script finds the mean squared velocity at each energy in bins of 0.005 meV, on up to eight randomly shifted k-meshes.", "BoltzTraP2 interpolated the bands from 116 k-points that symmetry leaves distinct, and misses further points near the edges by about 2 meV. The crystal's lattice planes lie up to 11.9 Å apart, so each k-point near a band edge was put on a line of 16 across the zone, at right angles to those planes. As a check, the sums were repeated with lines of half as many, and with a Fourier series that is smoother from one line to the next, each time with other random shifts. That changes the given tables of Seebeck coefficients and conductivities by 3% or less, with a coefficient's size taken as at least 86 μV/K and at most 500. Any that it changes by over 5%, or doesn't give, is null, as is an axis's coefficient wherever its conductivity is. So is any mass or power factor that rests on one, or itself changes by over 10%, or whose best doping isn't settled.", "The highest power factor is sought among the dopings of 10¹⁷ to 10²¹ per cm³ that give the coefficient the carriers' own sign, and leave the Fermi level within 0.5 eV of the gap. At 300, 600 and 900 K it is still rising at one of those limits."]}, "run_times": {"this_property": ["r²SCAN+SOC single point with band energies, 5 runs (24 atoms, 36 k-points): from 14 s (bands at 6 k-points) to 2.6 min (bands at 42 k-points) on 16 vCPUs, summing to 4.5 min.", "Gaussian-process model of a hybrid's correction to the bands, 3 runs: 1 to 2 s each on 4 vCPUs (AMD EPYC), summing to 5 s.", "HSE06+SOC single point with band energies, 5 runs (24 atoms, 18 k-points, bands at 6 k-points, light settings): 91 s to 1.8 min each on 32 vCPUs (AMD EPYC), summing to 8.4 min.", "BoltzTraP2, band interpolation and Boltzmann transport, 3 runs (24 atoms, 18 bands): from 19 s to 24 s (both of those: 116 irreducible k-points) on 4 vCPUs (AMD EPYC), summing to 65 s.", "BoltzTraP2, band interpolation and search for valleys (24 atoms, 18 bands, 38 irreducible k-points): 2 s on 4 vCPUs (AMD EPYC).", "Together these used 5.8 vCPU-hours."]}}